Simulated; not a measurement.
{"formula": "Ca2Co2SiC", "space_group": "Immm", "property": "Bader charges", "method": {"name": "r²SCAN, with Bader's analysis of the density", "program": "our DFT code", "known_error": "In our tests on over 100 crystals, our DFT code's and VASP's mean charges of an element differed by 0.01 e in the median, and by about 0.3 e at most, in perchlorates, where our DFT code's match a calculation with all the electrons."}, "notes": ["A Bader charge is not an oxidation state: in a salt it's usually smaller, and in an alloy it also counts how the atoms share the space.", "Our own script averages the atoms' charges, and gives any maximum of the density on a bond between two like atoms of a non-metal or metalloid to those atoms.", "Electrons between the atoms, as in an electride, count as an atom's unless the density has a maximum there.", "The remaining notes are on the crystal's structure and ground state.", "r²SCAN puts the magnetic metals Cr, Fe and Co too low in energy beside many of their compounds, so one that has been made can seem unstable, most of all where that element is among its competing phases."], "values": {"mean_charges_e": {"Ca": 1.39, "Co": -0.52, "Si": -0.4, "C": -1.34}, "mean_basin_volumes_Å3": {"Ca": 13.9, "Co": 18.2, "Si": 22.4, "C": 14.7}}, "structure": {"cell": {"a": 3.826, "b": 5.958, "c": 8.878}, "sites": [["Ca", "4i", 0, 0, 0.3107], ["Co", "4g", 0, 0.2071, 0], ["Si", "2b", 0, 0.5, 0.5], ["C", "2d", 0.5, 0, 0.5]], "relaxed_in": "r²SCAN", "starting_structure": "a calculated one, made by putting other elements into a structure from the Materials Project or the Crystallography Open Database and relaxing it with the learned potential PET-OMat"}, "ground_state": {"method": "r²SCAN", "program": "our DFT code", "energy_above_hull_meV_per_atom": 10, "magnetic_order": "none"}, "run_times": {"this_property": ["Our DFT code, r²SCAN single point with Bader charges (6 atoms, 864 k-points): 19 s on 4 vCPUs (AMD EPYC)."]}}